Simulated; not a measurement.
{"formula": "YVO4", "space_group": "I4_1/amd", "property": "the optical frequencies, with the atoms that move in each", "method": {"name": "lattice dynamics at Γ, starting from the crystal as relaxed in BEEF-vdW", "program": "VASP 6.6.1", "run_in": "BEEF-vdW", "as_run": ["VASP calculated the vibrations at Γ from displacements in BEEF-vdW, for the relaxed crystal."], "in_general": "The harmonic frequencies at the zone centre of the primitive cell are calculated in the ground state's own method and magnetic order, for a metal or an insulator. They leave out the longitudinal shift, anharmonicity and the rest of the zone, so they can't show that a crystal is stable. Against 15 or more crystals' measurements, r²SCAN's and HSE06's highest frequency was typically 2 or 3% off, more if soft. Our DFT code gives the force constants, or VASP the forces on displaced atoms, from which our own scripts take them. The scripts impose the crystal's symmetry and the acoustic sum rule, and find the modes."}, "notes": ["VASP calculated the vibrations at Γ from displacements in BEEF-vdW, for the relaxed crystal."], "values": {"lowest_optical_vibration_at_Γ_in_cm⁻¹": 101, "highest_vibration_at_Γ_without_the_longitudinal_shift_in_cm⁻¹": 869}, "structure": {"origin_choice": 2, "cell": {"a": 7.214, "c": 6.345}, "sites": [["Y", "4a", 0, 0.75, 0.125], ["V", "4b", 0, 0.25, 0.375], ["O", "16h", 0, 0.0663, 0.2017]], "relaxed_in": "BEEF-vdW", "starting_structure": "a measured one from the Crystallography Open Database"}, "notes_on_the_results": {"notes": ["Optical vibrations at Γ in cm⁻¹, each with the element that has the largest share of its kinetic energy: 101 (100% O), 131 (×2, 60% Y), 148 (90% Y), 157 (×2, 80% O), 180 (100% O), 185 (×2, 43% Y), 210 (52% Y), 232 (×2, 48% O), 241 (×2, 86% O), 250 (51% O), 261 (100% O), 304 (×2, 83% O), 345 (100% O), 363 (100% O), 379 (×2, 87% O), 431 (66% O), 437 (100% O), 468 (79% O), 749 (×2, 67% O), 778 (60% O), 786 (67% O), 804 (×2, 70% O), 850 (100% O), 869 (100% O). In a polar crystal these are the transverse frequencies.", "Each element's frequency in cm⁻¹, if one of its atoms moved in every primitive cell, all in step, with the other atoms held, as a root mean square over sites and directions: Y 168, V 492 and O 476. The root mean square of all the frequencies at Γ, with the three acoustic ones as zero, is 443 cm⁻¹."]}, "run_times": {"this_calculation": ["VASP, BEEF-vdW forces in one displaced cell for Γ phonons, 12 runs (12 atoms, 5×5×5 k-mesh): 1.8 to 6.7 min each on 16 vCPUs, summing to 47 min."]}}